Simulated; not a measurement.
{"formula": "PuPO", "space_group": "Cmcm", "property": "band gap", "method": {"name": "HSE06, without phonons or spin–orbit coupling", "program": "dft", "known_error": "In our tests HSE06 left no gap in two magnets that are measured to have one of about 1 eV or more."}, "notes": ["The calculation keeps the crystal's symmetry, so it could miss a gap that needs orbitals or charges to order, or atoms to pair.", "The remaining notes are on the crystal's structure and ground state.", "A partly filled 5f shell has several states in r²SCAN, and a calculation can end in one that is up to 0.1 eV per atom above the lowest, with another gap and another ranking of the magnetic orders. In our tests, r²SCAN's volumes for metals with moments on plutonium ran from 6% too small to 10% too large.", "The ground state's moments on plutonium are the spins alone, without the orbital moments that spin–orbit coupling brings. The real moments on plutonium, and their order, may be quite different, and in many such metals they vanish.", "DFT can miss strong correlation in the 5f bands of plutonium, so the real states at the Fermi level may be quite different.", "Without a U, r²SCAN can turn an insulating oxide or halide with moments into a metal.", "r²SCAN can give a metal moments that are too large, or that the real one lacks, and can choose the wrong order."], "caution": "Some of these results are doubtful; see the notes after them.", "structure": {"cell": {"a": 3.912, "b": 12.844, "c": 3.946}, "sites": [["Pu", "4c", 0, 0.1527, 0.25], ["P", "4c", 0, 0.4595, 0.25], ["O", "4c", 0, 0.7472, 0.25]], "relaxed_in": "r²SCAN", "starting_structure": "a calculated one from the Open Quantum Materials Database"}, "values": {"band_gap_eV": 0.0}, "ground_state": {"method": "r²SCAN", "program": "dft", "energy_above_hull_meV_per_atom": 0, "band_gap_eV": 0.0, "band_gap_with_spin_orbit_eV": 0.0, "magnetic_order": "ferromagnetic", "kind_of_order_is_decided_in_this_method": false}, "notes_on_the_results": {"notes": ["Neither spin has a gap at the Fermi level in HSE06.", "HSE06's state is the lower of two that were found with the d or f orbitals filled differently, by 2 meV per atom.", "The remaining notes are on the crystal's structure and ground state.", "A distortion to a lower symmetry strains the crystal by up to 1.3% and shifts atoms by up to 0.02 Å, which is averaged out in the structure that is given."]}, "run_times": {"this_property": ["HSE06 single point with band energies, 2 runs (6 atoms, 189 k-points, bands at 14 k-points, spin-polarised): 14 to 22 min each on 16 vCPUs (AMD EPYC).", "PBEsol+U single point, 3 runs (6 atoms, 30 k-points, spin-polarised): 7 to 76 s each on 4 vCPUs, summing to 96 s.", "PBEsol+U search for the lowest filling of the orbitals (6 atoms, 30 k-points, spin-polarised, light settings): 2.5 min on 4 vCPUs (Intel Xeon).", "HSE06 single point with band energies, with its SCF unconverged, 4 runs (6 atoms, 189 k-points, bands at 14 k-points, spin-polarised): 92 s to 2.4 min each on 16 vCPUs, summing to 7.6 min.", "Together these used 12 vCPU-hours."]}}